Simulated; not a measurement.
{"formula": "Ca2Mg12Au7", "space_group": "P-6", "property": "Mössbauer parameters", "of": {"nucleus": "197Au"}, "method": {"name": "r²SCAN", "program": "dft", "known_error": "Those of linear gold(I) were 11 to 38% too small, and those of square-planar gold(III) up to 1.9 mm/s off, most of all where the measured one is near zero."}, "notes": ["Spin–orbit coupling is left out, which can move the gradients at and beside Au. In our tests it moved some heavy elements' by next to nothing, and Bi's in Bi₂Se₃ by over half.", "The line was fitted to shifts from −1.47 to +2.45 mm/s, so one outside that range may be further off."], "caution": "Some of these results are doubtful; see the notes after them.", "structure": {"cell": {"a": 11.056, "c": 4.157}, "sites": [["Ca", "1a", 0, 0, 0], ["Ca", "1d", "1/3", "2/3", 0.5], ["Mg", "3j", 0.1004, 0.3867, 0], ["Mg", "3j", 0.3887, 0.2151, 0], ["Mg", "3k", 0.053, 0.7659, 0.5], ["Mg", "3k", 0.5385, 0.1113, 0.5], ["Au", "1e", "2/3", "1/3", 0], ["Au", "3j", 0.0806, 0.6197, 0], ["Au", "3k", 0.2488, 0.0431, 0.5]], "relaxed_in": "r²SCAN", "starting_structure": "a calculated one from the Alexandria database"}, "values": {"sites": {"Au1": {"isomer_shift_mm_per_s": null, "quadrupole_splitting_mm_per_s": null}, "Au2": {"isomer_shift_mm_per_s": null, "quadrupole_splitting_mm_per_s": -0.56, "Vzz_1e21_V_per_m2": -5.11, "asymmetry": 0.46, "Vzz_axis": "at right angles to c"}, "Au3": {"isomer_shift_mm_per_s": null, "quadrupole_splitting_mm_per_s": -0.66, "Vzz_1e21_V_per_m2": -6.27, "asymmetry": 0.04, "Vzz_axis": "at right angles to c"}}}, "ground_state": {"method": "r²SCAN", "program": "dft", "energy_above_hull_meV_per_atom": 0, "magnetic_order": "none"}, "notes_on_the_results": {"notes": ["The parameters are for atoms at rest. Velocities are for the γ ray of 77.3 keV. The splitting has the sign of eQVzz, for the ground level's tabulated quadrupole moment Q of +547 mb (Stone, IAEA, INDC(NDS)-0833, 2021). A site's number counts its element's sites in the structure's order.", "At Au1 the isomer shift comes out as +6.46 mm/s.", "At Au1 the quadrupole splitting comes out as 0.10 mm/s in size. That isn't given as a value, since a coarser mesh of k-points changes it by 0.16 mm/s.", "At Au2 the isomer shift comes out as +6.40 mm/s.", "At Au2, a coarser mesh of k-points changes the quadrupole splitting by 0.05 mm/s.", "At Au3 the isomer shift comes out as +6.48 mm/s.", "At Au3, a coarser mesh of k-points changes the quadrupole splitting by 0.09 mm/s.", "By Löwdin's projections in the DFT code, Au2's d orbitals hold 9.82 electrons, and dxy + dx²−y² − (dxz + dyz)/2 − dz² is 0.00, with z along the axis of Vzz; Au3's d orbitals hold 9.82 electrons, and dxy + dx²−y² − (dxz + dyz)/2 − dz² is 0.00, with z along the axis of Vzz. These counts move charge from anions to cations, so they compare only between sites with like neighbours, and to about 0.03 electron. A positive imbalance makes Vzz more positive, but uneven p orbitals, which aren't counted, often outweigh it.", "The isomer shift is against a source in Pt, from the density at the nucleus by a straight line that is fitted to the measured shifts of 12 sites. It misses those by nearly a fifth of their range, so the shift isn't given as a value."]}, "run_times": {"this_property": ["r²SCAN single point with electric field gradients (21 atoms, 540 k-points): 3.8 min on 4 vCPUs (Intel Xeon).", "r²SCAN single point with electric field gradients on a coarser k-mesh as a check (21 atoms, 300 k-points): 1.7 min on 4 vCPUs (Intel Xeon).", "r²SCAN single point (21 atoms, 300 k-points): 21 s on 16 vCPUs (AMD EPYC).", "Together these used 28 vCPU-minutes."]}}